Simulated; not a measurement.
{"formula": "KNiPaTe3", "space_group": "P2_1/m", "property": "magnetic ground state among collinear orders", "method": {"name": "r²SCAN+rVV10", "program": "dft", "known_error": "On compounds of Ce, Yb and the actinides in our tests, it told rightly whether a magnet has a net moment or is an antiferromagnet in 29 of 41, and gave moments to 30 of 43 that have no magnetic order. Its competing phases and elements may have used any of our builds. Put on one zero, their energies agreed within 0.13 meV per atom in nine of ten, but about one magnetic run in fifty ended in another state."}, "notes": ["The moments are spins alone, and a site's is that within a sphere whose radius is about 0.4 of its atom's shortest bond.", "The values with spin–orbit coupling rest on a further run, with no atom moved and the spins started along c. All the others leave it out.", "The polarisation is averaged over about 0.1 eV.", "Moments that are too large can reverse the polarisation's sign, as they do in iron.", "Few compounds of Pa have been made, so a missing competing phase is likelier than usual.", "A partly filled 5f shell has several states in r²SCAN, and a calculation can end in one that is up to 0.1 eV per atom above the lowest, with another gap and another ranking of the magnetic orders. In our tests, r²SCAN's volumes for metals with moments on uranium, plutonium or americium ran from 6% too small to 15% too large.", "In our tests, without rVV10, r²SCAN made most magnetic metals' net moments too large, a few by over half. A weak moment can be several times too large, and even a large one may not be real."], "caution": "Some of these results are doubtful; see the notes after them.", "values": {"magnetic_order": "ferrimagnetic", "kind_of_order_is_decided_in_this_method": false, "net_moment_μB_per_formula_unit": 0.08, "magnetisation_T": 0.005, "site_moments_μB": {"Ni": -0.25, "Pa": 0.33}, "spin_polarisation_at_fermi_level_percent": 70, "with_spin_orbit": {"sizes_of_spin_moments_μB": {"Ni": 0.11, "Pa": 0.2}, "net_spin_moment_μB_per_formula_unit": 0.11}, "without_it_on_the_same_k_points": {"sizes_of_spin_moments_μB": {"Ni": 0.2, "Pa": 0.32}, "net_spin_moment_μB_per_formula_unit": 0.14}, "list_of_orders": [{"order": "the ground state's order (spins opposed in all of the Ni–Pa pairs at 2.96 Å, none of the Ni–Ni pairs at 3.50 Å, none of the Pa–Pa pairs at 4.66 Å and all of the Ni–Pa pairs at 7.83 Å)", "energy_meV_per_magnetic_atom": 0}, {"order": "spins opposed in all of the Ni–Pa pairs at 2.96 Å, all of the Ni–Ni pairs at 3.50 Å, none of the Pa–Pa pairs at 4.66 Å and all of the Ni–Pa pairs at 7.83 Å", "energy_meV_per_magnetic_atom": 0.4}, {"order": "spins opposed in all of the Ni–Pa pairs at 2.96 Å, none of the Ni–Ni pairs at 3.50 Å, none of the Pa–Pa pairs at 4.66 Å and none of the Ni–Pa pairs at 7.83 Å", "energy_meV_per_magnetic_atom": 0.4}]}, "structure": {"cell": {"a": 9.59, "b": 4.145, "c": 10.261, "beta": 111.69}, "sites": [["K", "2e", 0.2256, 0.25, 0.2641], ["Ni", "2e", 0.1104, 0.25, 0.6362], ["Pa", "2e", 0.7028, 0.25, 0.1715], ["Te", "2e", 0.0894, 0.25, 0.8744], ["Te", "2e", 0.5433, 0.25, 0.8427], ["Te", "2e", 0.8165, 0.25, 0.4778]], "relaxed_in": "r²SCAN+rVV10", "starting_structure": "a calculated one from the Alexandria database"}, "ground_state": {"method": "r²SCAN+rVV10", "program": "dft", "energy_above_hull_meV_per_atom": 60}, "notes_on_the_results": {"notes": ["Another order lies about as low in the rougher runs, and the net moment is small, so the kind of order isn't decided.", "By their coarse meshes of k-points, the list's energies can be several meV off.", "The moments on protactinium are the spins alone, without the orbital moment, which opposes the spin and is usually as large or larger. The real moments on protactinium, and their order, may be quite different, and in many such metals they vanish.", "Spins are opposed in all of the Ni–Pa pairs at 2.96 Å and in none of the Ni–Ni pairs at 3.50 Å. DFT often gives a metal weak moments that the real one lacks, so this one's may not be real.", "This is the lowest state found from 26 collinear starts. The list's distances and energies, per Ni or Pa atom, are from rougher runs with fewer k-points, on the structure relaxed from parallel spins. Some spins of a parallel start turned over by themselves, so there is no relaxed parallel state to compare with. The list leaves out further states, from +0.7 up.", "It isn't a half-metal: the minority spin has a gap of 0.05 eV, but the Fermi level lies 0.15 eV below it. DFT can miss strong correlation in the 5f bands of protactinium, so the real states at the Fermi level may be quite different.", "Spin–orbit coupling takes the ground state's density of states at the Fermi level from 0.33 to 0.49 per eV per atom."]}}